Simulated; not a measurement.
{"formula": "La2YZnS5", "space_group": "Cmc2_1", "property": "plasma frequency and Fermi velocity", "method": {"name": "r²SCAN", "program": "The DFT code and BoltzTraP2 26.3.1", "known_error": "In our tests on 28 metals, its plasma frequencies missed the measured ones by 13% in the median and were mostly too high, most of all in the magnets Fe and FeSn, at 1.7 and 2.6 times the measured."}, "notes": ["BoltzTraP2 interpolated the bands from 273 irreducible k-points. The sums over the Fermi surface are at 300 K, without spin–orbit coupling. The plasma frequency is Drude's, unscreened. All electrons are taken to have one mean free path λ, which isn't calculated. Correlations that make electrons heavier are left out."], "structure": {"cell": {"a": 3.935, "b": 16.959, "c": 12.153}, "sites": [["La", "4a", 0, 0.1163, 0], ["La", "4a", 0, 0.1299, 0.3587], ["Y", "4a", 0, 0.1938, 0.6661], ["Zn", "4a", 0, 0.4533, 0.251], ["S", "4a", 0, 0.0329, 0.6534], ["S", "4a", 0, 0.2955, 0.0109], ["S", "4a", 0, 0.3161, 0.3249], ["S", "4a", 0, 0.3525, 0.6775], ["S", "4a", 0, 0.4928, 0.9219]], "relaxed_in": "r²SCAN", "starting_structure": "a calculated one from the Alexandria database"}, "values": {"plasma_frequency_eV": 2.49, "rms_fermi_velocity_1e5_m_per_s": 5.58, "resistivity_times_mean_free_path_1e-16_ohm_m2": 45.9, "lowest_plasma_frequency_eV": 1.04, "highest_plasma_frequency_eV": 3.27, "resistivity_times_mean_free_path_along_best_axis_1e-16_ohm_m2": 27.4, "resistivity_times_mean_free_path_along_worst_axis_1e-16_ohm_m2": 244}, "ground_state": {"method": "r²SCAN", "program": "dft", "energy_above_hull_meV_per_atom": 61, "magnetic_order": "none"}, "notes_on_the_results": {"notes": ["The plasma frequency is 3.27 eV along a, 2.62 along c and 1.04 along b, with a root mean square of 2.49. On their own k-mesh, these sums have 0.17 states per eV and atom at the Fermi level.", "The resistivity times λ is 27.4 × 10⁻¹⁶ Ω m² along a, 40.4 along c and 244 along b, with a harmonic mean of 45.9."]}, "run_times": {"this_property": ["r²SCAN single point with band energies, 5 runs (18 atoms, 120 k-points): from 21 s (bands at 48 k-points) to 60 s (bands at 320 k-points) on 16 vCPUs (AMD EPYC), summing to 3.8 min.", "BoltzTraP2, band interpolation and Boltzmann transport, 3 runs (18 atoms, 5 bands): from 2 s (48 irreducible k-points) to 3 s (273 irreducible k-points) on 4 vCPUs (Intel Xeon), summing to 7 s.", "Together these used 61 vCPU-minutes."]}}